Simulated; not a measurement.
{"formula": "W7Mo", "space_group": "Im-3m", "property": "core-level shift in X-ray photoemission", "of": {"line": "Mo 3d", "reference": "molybdenum, in space group 229"}, "method": {"name": "r²SCAN without spin–orbit coupling, with a core electron lifted to the Fermi level on one atom in a supercell of 32 atoms, and the valence electrons relaxed (ΔSCF). Our own script subtracts the reference crystal's result", "program": "VASP 6.6.1", "known_error": "In our tests on 43 lines of metals it missed the measured shifts by 0.3 eV on average, and Pd's and Pt's in intermetallics were about 0.6 too high."}, "notes": ["A positive shift is a higher binding energy than the reference's. The initial-state part is from the level's depth in the ground state, and the screening part is positive where the hole is screened less well than in the reference. Satellites, vibrations and surfaces are left out.", "The level's depth is from the crystal's own cell, and the screening part from two runs of the supercell with the same settings, with the hole and without. There the hole's atom is a species of its own, and the others may have softer PAW files.", "The reference was calculated at its measured structure."], "values": {"binding_energy_from_the_fermi_level_eV": 227.86, "binding_energy_shift_eV": -0.04, "initial_state_part_eV": -0.06, "screening_part_eV": 0.01, "counted_from": "the Fermi level", "reference_counted_from": "the Fermi level"}, "structure": {"cell": {"a": 6.336}, "sites": [["W", "6b", 0, 0.5, 0.5], ["W", "8c", 0.25, 0.25, 0.25], ["Mo", "2a", 0, 0, 0]], "relaxed_in": "r²SCAN", "starting_structure": "an ordered model of a disordered alloy, made by putting other elements into a structure from the Materials Project or the Crystallography Open Database and relaxing it with the learned potential PET-OMat"}, "ground_state": {"method": "r²SCAN", "program": "our DFT code", "energy_above_hull_meV_per_atom": 8, "magnetic_order": "none"}, "notes_on_the_results": {"notes": ["The remaining notes are on the crystal's structure and ground state.", "The crystal lies 8 meV per atom above another structure of this formula, one from Alexandria in space group R-3m."]}, "run_times": {"this_property": ["VASP, r²SCAN ground state with its core levels, 2 runs: 26 s (1 atom, 24×24×24 k-mesh) and 70 s (8 atoms, 9×9×9 k-mesh) on 16 vCPUs (AMD EPYC).", "VASP, r²SCAN ΔSCF core-level binding energy from a ground state and a core-hole run, 2 runs (4×4×4 k-mesh): 4.3 min (27 atoms) and 5.7 min (32 atoms) on 16 vCPUs (AMD EPYC).", "Together these used 3.1 vCPU-hours.", "Its runs, timed or not, include those on its reference."]}}